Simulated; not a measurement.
{"formula": "NiCu3", "space_group": "R-3m", "property": "magnetic ground state among collinear orders", "method": {"name": "r²SCAN", "program": "dft", "known_error": "On metals of V to Ni other than oxides and halides in our tests, it told rightly whether a magnet has a net moment or is an antiferromagnet in 82 of 96, made strong magnets' net moments 14% too large on average, and gave moments to 13 of 22 that have no magnetic order. Its competing phases and elements may have used any of our builds. Put on one zero, their energies agreed within 0.13 meV per atom in nine of ten, but about one magnetic run in fifty ended in another state."}, "structure": {"cell": {"a": 7.968, "c": 2.438}, "sites": [["Ni", "3a", 0, 0, 0], ["Cu", "9e", 0.5, 0, 0]], "relaxed_in": "r²SCAN", "starting_structure": "a calculated one from the Alexandria database"}, "values": {"magnetic_order": "none", "kind_of_order_is_decided_in_this_method": true, "net_moment_μB_per_formula_unit": 0.0}, "ground_state": {"method": "r²SCAN", "program": "dft", "energy_above_hull_meV_per_atom": 68}, "notes_on_the_results": {"notes": ["Another structure of this formula, one built by analogy with a form of PdCu₃, in space group P4/mmm, lies 42 meV per atom below the crystal.", "No lower state came from starting with parallel or opposed spins."]}}